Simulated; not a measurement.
{"formula": "SrYF5", "space_group": "C2/c", "property": "point defect", "of": {"defect": "Mg on Y's site"}, "method": {"name": "r²SCAN supercell at one k-point, searched from several starting structures in PBEsol, corrected for its size, and set against HSE06's band edges", "program": "VASP 6.6.1, with our DFT code for the band edges and the permittivity, and pydefect 0.10.1 for the correction", "known_error": "Twenty-four acceptors' levels were 0.26 eV from measured ones on average, and mostly too deep; formation energies were 0.5 eV off for Schottky and Frenkel pairs, nearly all in halides, and a like calculation of neutral oxygen vacancies was 0.8 eV off."}, "notes": ["Charges from +3 to −1 were calculated, in a supercell of 56 atoms whose images lie 9.8 Å apart. There, at one mean-value k-point, away from Γ, VASP relaxed 19 defect structures with PBEsol, and then, with r²SCAN, the best at each charge that the defect held. A relaxation stops, often at its first step in the second functional, once it is predicted to gain under 4 meV more in the first or 8 meV in the second, and that gain is counted. One that runs out of steps may have up to 50 meV left. The size correction (after Kumagai and Oba) uses a static permittivity of 8 to 32 by axis.", "Each charge's spin was chosen at a k-point that splits degenerate levels, and in PBEsol unless another came close there, so a higher one may be the true one. Only the nearest neighbours are listed, so longer bonds may be left out. HSE06 often makes so wide a gap too narrow, by a few tenths of an eV or, in the widest, by over 2 eV, so levels may lie further from one edge or both than is given, and one just inside the true gap may be missed. The edges' error also passes into the formation energies of charged states, and of those with a shallow or localised carrier.", "The remaining notes are on the crystal's structure and ground state.", "The gap of a halide in r²SCAN is typically 25 to 35% too narrow, by our tests."], "caution": "Some of these results are doubtful; see the notes after them.", "structure": {"cell": {"a": 4.289, "b": 15.66, "c": 5.673, "beta": 93.2}, "sites": [["Sr", "4e", 0, 0.1766, 0.25], ["Y", "4e", 0, 0.4239, 0.25], ["F", "4e", 0, 0.8757, 0.25], ["F", "8f", 0.0081, 0.3106, 0.0007], ["F", "8f", 0.2354, 0.4617, 0.6028]], "relaxed_in": "r²SCAN", "starting_structure": "a calculated one, made by putting other elements into a structure from the Materials Project or the Crystallography Open Database and relaxing it with the learned potential PET-OMat"}, "values": {"host_band_gap_eV": 9.48, "stable_charges": [0, -1], "further_charges_may_be_stable": true, "transition_levels": [{"charges": "0/-1", "above_valence_band_eV": 1.76, "below_conduction_band_eV": 7.72}], "formation_energy_with_fermi_level_at_valence_band_top_eV": {"0": 2.21, "-1": 3.98}, "formation_energy_with_fermi_level_in_mid_gap_eV": -0.77, "growth_for_these_energies": {"favours_the_defect": "most", "chemical_potentials_from_elements_at_0_K_eV": {"Mg": -9.33, "Y": -14.67}, "in_equilibrium_with": ["the phases into which the crystal would decompose, in its place", "F₂ gas at 1000 K and 1 bar", "solid YF₃ from the Materials Project", "solid MgF₂ from the Materials Project"]}, "unpaired_electrons": {"0": 1, "-1": 0}, "capture_of_a_carrier": {"charge_before": 0, "captures": "electron", "zero_phonon_line_eV": 7.72, "relaxation_energy_eV": 2.68, "mean_phonon_energy_meV": 52, "huang_rhys_factor": 51.8, "classical_barrier_to_nonradiative_capture_eV": 2.37, "emission_peak_if_radiative_eV": 5.04, "emission_width_at_300_K_eV": 1.0}}, "ground_state": {"method": "r²SCAN", "program": "our DFT code", "energy_above_hull_meV_per_atom": 16, "magnetic_order": "none"}, "notes_on_the_results": {"notes": ["Aligned by the mean electrostatic potential, HSE06's valence-band top lies 1.06 eV below r²SCAN's, and its conduction-band bottom 0.38 eV above r²SCAN's, whose gap is 8.04 eV with the supercell's settings. Unless it is said below, a deep level stays put while those edges move, so its depth changes by that edge's shift.", "At a charge of −1, it has 8 F at 2.15 to 2.34 Å, where Y had 8 F at 2.24 to 2.27 Å. At a charge of 0, with one unpaired electron and 93% of the atoms' spin on two F, it has 8 F at 2.04 to 2.32 Å, where Y had 8 F at 2.24 to 2.27 Å, and lies 0.3 Å off the site. At a charge of +1, with two unpaired electrons and 67% of the atoms' spin on four F, it has 8 F at 2.02 to 2.25 Å, where Y had 8 F at 2.24 to 2.27 Å, and lies 0.3 Å off the site. At a charge of +2, with three unpaired electrons and 62% of the atoms' spin on five F, it has 8 F at 2.00 to 2.23 Å, where Y had 8 F at 2.24 to 2.27 Å, and lies 0.3 Å off the site.", "These energies put the crystal 16 meV per atom above its competing phases of other formulas, which is within the functional's error, so it is taken as level with them, which narrows the chemical potentials' range or fixes them.", "At a charge of 0 the defect can capture an electron from the conduction-band bottom, which frees 7.72 eV. The atoms then move, by 4.5 amu^½ Å in mass-weighted distance, and give 2.68 eV to phonons, so the emission peaks at 5.04 eV. Of that relaxation, 0.73 eV is the correction for the cell's size, mostly for the ions' polarisation beyond it. The motion and its forces are only those within the cell. By the forces that set off that motion, the phonons' mean energy is 52 meV, and so the Huang–Rhys factor is 52. That makes the band 0.88 eV wide at half its height in the cold, and 1.00 eV at 300 K. The two states' parabolas cross 2.4 eV up, which is the classical barrier to capture without light. Any error in HSE06's gap passes into these energies. Stiff modes rule the phonons' mean energy, so the Huang–Rhys factor is a lower bound. The electron is taken from its band's edge, though by this method it first traps itself in this crystal, by 1.15 eV, which would lower the zero-phonon line by as much. In our tests in GaN, this method's emission peaks were 0.15 to 0.9 eV too low.", "At a charge of +2 the last hole lies on the host, is repelled by the defect, and is bound by less than the valence-band top moves from r²SCAN to HSE06, so that charge isn't counted. At a charge of +1, but for the move of the valence-band top to HSE06's, holes are bound hardly more deeply than in the perfect crystal, if at all, and may lie on the host. So that charge isn't counted. Whether a charge more positive than 0 is stable isn't known, since that turns on an energy that this method can't give.", "These numbers aren't settled, and are only for information. With the Fermi level at the valence-band top, the formation energy came out at 2.83 eV at a charge of +3, 0.48 eV at +2 and 1.21 eV at +1. Counted from the valence-band top, the runs put the level (+2/+1) at 0.73 eV and the level (+1/0) at 1.01 eV.", "F₂ is taken as no richer than at 1000 K and 1 bar, and all else is at 0 K. With the Fermi level less than 5.51 eV below the conduction-band bottom its energy is below zero, so it would form until it had pushed the Fermi level back."]}, "run_times": {"this_property": ["Our DFT code, r²SCAN single point (14 atoms, 48 k-points): 7 s on 4 vCPUs (AMD EPYC).", "Our DFT code, HSE06 single point with band energies (14 atoms, 36 k-points, bands at 3 k-points): 39 s on 16 vCPUs (AMD EPYC).", "Our DFT code, r²SCAN single point with band energies (14 atoms, 108 k-points, bands at 4 k-points): 11 s on 4 vCPUs (AMD EPYC).", "Our DFT code, r²SCAN DFPT Γ-point phonons, permittivity and Born charges with their ground state (14 atoms, 48 k-points, further k-points of its own for the field's response): 29 s on 16 vCPUs (AMD EPYC).", "pydefect, finite-size charge corrections, 22 runs: 2 to 3 s each on 4 vCPUs, summing to 45 s.", "Its runs, timed or not, include those on the perfect crystal, and any on an element, but not those behind its hull of competing phases."]}}